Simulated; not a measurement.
{"material": "Cr₃Ga on ZnO(0001)", "family": "contacts to zinc oxide and gallium oxide", "design": {"semiconductor": "ZnO", "face": "(0001)", "contact": "Cr3Ga"}, "name": "Cr₃Ga on ZnO(0001)", "semiconductor": "ZnO", "semiconductor_face": "(0001)", "contact": "Cr3Ga", "contact_structure": "relaxed from COD 1524415", "contact_space_group": "Pm-3n", "spin": "none, so any magnetic order is left out", "terminating_element": null, "segregated_element": null, "method": "Periodic cells of alternating semiconductor and contact, each with two interfaces and its own orientation of the contact, which takes the strain. The learned potential PET-MAD chose each cell's endings and arrangement. Our DFT code then relaxed all but the semiconductor's middle in r²SCAN (PAW, 480 eV). A barrier joins r²SCAN's Fermi level to the bulk's HSE06 band edges through the electrostatic potential in that middle, with spin–orbit coupling in the valence edge. It is the named face's, and the interface energy is the mean of that face's and the opposite one's. The interface energy is against the bulk semiconductor and the strained contact, whose strain energy is the learned potential's, at the chemical potentials given, which are in the middle of any range that is left free, and against the pure element for any added atoms. That with no reservoir has each cell at the potentials that favour it least, of those that the two crystals allow. A relaxation has settled once its forces are under 0.12 eV/Å and the next step promises under 0.03 eV, or once they are under 0.35 eV/Å and two steps have gained under 0.03 eV.", "check_against_measurements": {"summary": "This method failed its comparison with measurements on such contacts. Against published electron barriers of 28 contacts on ZnO and β-Ga₂O₃, it was 0.57 eV off (root mean square), and 0.28 eV too low on average. The difference between two contacts was 0.75 eV off, which is worse than the 0.25 eV of predicting none, as it makes barriers vary with the metal far more than measured ones do. Compounds and interface energies are unchecked. That comparison came before the search was made to favour stoichiometric faces, and a rerun of most of its cases was still worse than predicting none. The calculated gaps of ZnO and β-Ga₂O₃ are only 2.50 and 4.19 eV, against a measured 3.35 (as quoted in Allen's thesis, University of Canterbury, 2008) and 4.88 (as quoted by Mock et al., Physical Review B 96, 245205, 2017), so hole barriers are probably too low. So these values are this method's, and aren't known to be a real contact's.", "properties": {}}, "notes": ["with one cell, the barrier is that of the arrangement found, and another search could give a different one", "on this polar face the barrier is rough, as the potential's slope in the semiconductor's middle is followed in a straight line to the face", "every interface is clean and at 0 K; the search lets the outer 3 to 4 Å of each crystal mix, which for a reactive metal can take up most or all of the contact, as that may be only 11 Å thick", "the search is short and can miss the lowest arrangement, and the barriers have no image lowering or band bending", "the k-mesh is shifted to leave out the zone's centre, so states at a band's very edge aren't sampled; a negative barrier means that the Fermi level lies in the band, and its size is rough", "VASP supplied the band edges' small steps from the k-mesh to the true extrema, and the spin–orbit shift", "in choosing the cells, any more or less O than a stoichiometric face has was priced at whichever end of the semiconductor's range of chemical potentials favours it least", "the search could add or remove outer atoms, so the element that meets the contact needn't be the one that usually ends this face"], "caution": "Some of these results are doubtful; see the notes after them.", "electron_barrier_eV": -1.21, "hole_barrier_eV": 3.71, "hse06_band_gap_eV": 2.5, "interface_energy_J_per_m2": 2.05, "interface_energy_with_no_reservoir_J_per_m2": 2.41, "values_are": "means over the cells", "cells_without_a_result": 0, "barrier_standard_error_eV": 0.27, "barrier_standard_error_is": "from the 0.27 eV by which such a contact's cells usually scatter", "chemical_potentials_against_the_elements_eV": {"Zn": -1.64, "O": -1.64, "Cr": -0.03, "Ga": -0.1}, "cells": [{"contact_face": "(111)", "contact_strains_percent": [0.6, 0.6], "area_angstrom2": 36.3, "formula": "Cr27Ga9O37Zn36", "electron_barrier_eV": -1.21, "hole_barrier_eV": 3.71, "interface_energy_J_per_m2": 2.05, "rough_electron_barrier_at_the_opposite_face_eV": 0.08, "depth_of_the_deepest_atom_whose_bonding_differs_from_the_bulks_angstrom": 5.5, "k_mesh": [6, 6, 1], "largest_force_eV_per_angstrom": 0.056, "relaxation_settled": true, "thickest_mixed_layer_angstrom": 0.3, "contact_atoms": 36, "contact_atoms_over_3.6_angstrom_from_the_semiconductors": 20, "structure_from_the_learned_potential": {"lattice_angstrom": [[6.478, 0.0, 0.0], [-3.239, 5.61, 0.0], [3.525, 0.205, 36.318]], "species": ["Cr", "Cr", "Cr", "Ga", "Cr", "Cr", "Cr", "Ga", "Cr", "Cr", "Cr", "Ga", "O", "O", "O", "O", "Zn", "Zn", "Zn", "Zn", "O", "O", "O", "O", "Zn", "Zn", "Zn", "Zn", "O", "O", "O", "O", "Zn", "Zn", "Zn", "Zn", "O", "O", "O", "O", "Zn", "Zn", "Zn", "Zn", "O", "O", "O", "O", "Zn", "Zn", "Zn", "Zn", "O", "O", "O", "O", "Zn", "Zn", "Zn", "Zn", "O", "O", "O", "O", "Zn", "Zn", "Zn", "Zn", "Zn", "Zn", "Zn", "O", "O", "O", "O", "Zn", "Zn", "O", "Zn", "O", "O", "O", "Zn", "Zn", "Cr", "Cr", "Cr", "O", "Ga", "Cr", "Cr", "Cr", "Ga", "Cr", "Cr", "Cr", "Ga", "Cr", "Cr", "Cr", "Ga", "Cr", "Cr", "Cr", "Ga", "Cr", "Cr", "Cr", "Ga"], "cartesian_positions_angstrom": [[-0.8, 3.273, -15.408], [2.397, 0.477, -15.408], [3.217, 4.629, -15.402], [4.851, 0.916, -14.872], [0.725, 1.385, -14.15], [3.3, 2.712, -14.137], [0.792, 4.286, -14.116], [-1.672, 4.673, -13.478], [-1.241, 2.285, -12.732], [3.543, 0.459, -12.709], [5.811, 0.085, -12.667], [1.629, 2.801, -12.376], [-1.497, 2.764, -10.854], [3.223, 0.104, -10.83], [3.134, 5.561, -10.817], [1.633, 2.802, -10.497], [-1.634, 4.674, -10.313], [3.352, 1.929, -10.074], [0.011, 1.773, -10.044], [1.516, 4.718, -10.048], [-1.623, 4.676, -8.298], [3.269, 1.881, -8.142], [0.002, 1.85, -8.119], [1.598, 4.69, -8.123], [1.63, 2.803, -7.501], [-0.046, 5.612, -7.506], [-1.599, 2.844, -7.501], [3.259, 5.574, -7.501], [0.003, -0.006, -5.549], [4.863, 2.816, -5.55], [-0.011, 5.613, -5.554], [1.621, 2.807, -5.544], [1.612, 4.677, -4.898], [3.242, 1.874, -4.897], [-1.62, 4.677, -4.883], [0.001, 1.867, -4.898], [1.619, 4.675, -2.929], [3.239, 1.87, -2.929], [-1.619, 4.675, -2.929], [0.0, 1.87, -2.929], [0.0, 0.0, -2.296], [4.858, 2.805, -2.296], [0.0, 5.61, -2.296], [1.619, 2.805, -2.296], [0.0, 0.0, -0.316], [4.858, 2.805, -0.316], [0.0, 5.61, -0.316], [1.619, 2.805, -0.316], [1.619, 4.675, 0.316], [3.239, 1.87, 0.316], [-1.619, 4.675, 0.316], [0.0, 1.87, 0.316], [1.619, 4.675, 2.296], [3.239, 1.87, 2.296], [-1.619, 4.675, 2.296], [0.0, 1.87, 2.296], [0.0, 0.0, 2.929], [4.858, 2.805, 2.929], [0.0, 5.61, 2.929], [1.619, 2.805, 2.929], [0.036, 0.027, 5.024], [4.837, 2.793, 4.92], [-0.013, 5.591, 4.903], [1.593, 2.806, 4.899], [1.632, 4.683, 5.277], [3.223, 1.869, 5.725], [-1.59, 4.619, 5.592], [-0.03, 1.931, 5.603], [3.434, 0.357, 7.759], [2.074, 2.774, 7.789], [0.213, 0.133, 7.945], [-1.413, 4.746, 7.64], [0.182, 2.026, 7.653], [1.79, 4.761, 8.28], [3.5, 1.949, 8.921], [-1.302, 2.99, 8.571], [1.799, 4.857, 10.258], [5.275, 3.151, 10.594], [3.647, 1.994, 10.863], [2.046, 3.116, 11.166], [6.523, 0.337, 11.064], [0.234, 5.652, 11.187], [-1.579, 4.807, 11.553], [0.244, 2.301, 11.584], [2.198, 3.58, 12.991], [2.831, 5.709, 12.952], [0.664, 5.363, 13.0], [5.135, 2.976, 13.321], [1.859, 1.13, 13.716], [0.253, 3.089, 14.316], [4.288, 4.329, 14.31], [4.39, 1.583, 14.316], [1.903, 4.872, 15.15], [-0.577, 5.323, 15.667], [0.282, 1.176, 15.679], [2.723, 2.507, 15.669], [5.127, 3.0, 16.348], [3.542, 4.886, 16.994], [1.077, 3.436, 16.99], [4.296, 0.682, 16.994], [1.894, 1.131, 17.642], [5.943, 1.588, 18.291], [-0.536, 4.41, 18.294], [3.502, 3.0, 18.296], [1.887, 4.869, 18.941], [3.541, 1.14, 19.572], [-2.169, 5.312, 19.568], [1.068, 2.549, 19.577], [5.134, 3.008, 20.27]]}, "structure_relaxed_in_r2scan": {"lattice_angstrom": [[6.478, 0.0, 0.0], [-3.239, 5.61, 0.0], [3.499, 0.199, 36.34]], "species": ["Cr", "Cr", "Cr", "Ga", "Cr", "Cr", "Cr", "Ga", "Cr", "Cr", "Cr", "Ga", "O", "O", "O", "O", "Zn", "Zn", "Zn", "Zn", "O", "O", "O", "O", "Zn", "Zn", "Zn", "Zn", "O", "O", "O", "O", "Zn", "Zn", "Zn", "Zn", "O", "O", "O", "O", "Zn", "Zn", "Zn", "Zn", "O", "O", "O", "O", "Zn", "Zn", "Zn", "Zn", "O", "O", "O", "O", "Zn", "Zn", "Zn", "Zn", "O", "O", "O", "O", "Zn", "Zn", "Zn", "Zn", "Zn", "Zn", "Zn", "O", "O", "O", "O", "Zn", "Zn", "O", "Zn", "O", "O", "O", "Zn", "Zn", "Cr", "Cr", "Cr", "O", "Ga", "Cr", "Cr", "Cr", "Ga", "Cr", "Cr", "Cr", "Ga", "Cr", "Cr", "Cr", "Ga", "Cr", "Cr", "Cr", "Ga", "Cr", "Cr", "Cr", "Ga"], "cartesian_positions_angstrom": [[-0.792, 3.258, -15.45], [2.418, 0.481, -15.434], [3.195, 4.656, -15.42], [4.847, 0.927, -14.903], [0.704, 1.42, -14.199], [3.278, 2.678, -14.185], [0.816, 4.295, -14.163], [-1.682, 4.656, -13.53], [-1.242, 2.272, -12.726], [3.556, 0.408, -12.719], [5.785, 0.15, -12.66], [1.632, 2.795, -12.412], [-1.47, 2.777, -10.838], [3.196, 0.097, -10.827], [3.118, 5.556, -10.809], [1.644, 2.803, -10.517], [-1.649, 4.676, -10.298], [3.366, 1.934, -10.102], [0.033, 1.77, -10.048], [1.493, 4.711, -10.059], [-1.628, 4.677, -8.275], [3.276, 1.881, -8.147], [0.009, 1.846, -8.108], [1.592, 4.686, -8.116], [1.639, 2.801, -7.514], [-0.044, 5.618, -7.514], [-1.593, 2.839, -7.51], [3.25, 5.573, -7.505], [0.002, -0.009, -5.54], [4.866, 2.813, -5.544], [-0.011, 5.613, -5.547], [1.625, 2.804, -5.541], [1.611, 4.676, -4.908], [3.245, 1.875, -4.906], [-1.62, 4.676, -4.893], [0.005, 1.866, -4.909], [1.619, 4.675, -2.929], [3.239, 1.87, -2.929], [-1.619, 4.675, -2.929], [0.0, 1.87, -2.929], [0.0, 0.0, -2.296], [4.858, 2.805, -2.296], [0.0, 5.61, -2.296], [1.619, 2.805, -2.296], [0.0, 0.0, -0.316], [4.858, 2.805, -0.316], [0.0, 5.61, -0.316], [1.619, 2.805, -0.316], [1.619, 4.675, 0.316], [3.239, 1.87, 0.316], [-1.619, 4.675, 0.316], [0.0, 1.87, 0.316], [1.619, 4.675, 2.296], [3.239, 1.87, 2.296], [-1.619, 4.675, 2.296], [0.0, 1.87, 2.296], [0.0, 0.0, 2.929], [4.858, 2.805, 2.929], [0.0, 5.61, 2.929], [1.619, 2.805, 2.929], [0.042, 0.031, 5.009], [4.844, 2.794, 4.931], [-0.003, 5.592, 4.906], [1.598, 2.817, 4.897], [1.646, 4.691, 5.305], [3.226, 1.87, 5.678], [-1.588, 4.63, 5.605], [-0.016, 1.931, 5.62], [3.466, 0.304, 7.781], [2.077, 2.786, 7.81], [0.237, 0.15, 8.04], [-1.404, 4.764, 7.639], [0.207, 2.026, 7.652], [1.824, 4.753, 8.282], [3.545, 1.942, 8.816], [-1.255, 3.015, 8.589], [1.802, 4.844, 10.292], [5.276, 3.171, 10.553], [3.697, 1.938, 10.798], [2.144, 3.093, 11.114], [6.479, 0.42, 11.021], [0.187, 5.62, 11.119], [-1.658, 4.8, 11.589], [0.277, 2.378, 11.597], [2.222, 3.545, 12.95], [2.762, 5.768, 12.907], [0.66, 5.346, 12.929], [5.108, 2.945, 13.217], [1.841, 1.098, 13.704], [0.226, 3.066, 14.251], [4.236, 4.278, 14.257], [4.384, 1.576, 14.285], [1.874, 4.852, 15.096], [-0.588, 5.315, 15.631], [0.246, 1.161, 15.632], [2.7, 2.496, 15.643], [5.106, 2.989, 16.314], [3.5, 4.862, 16.974], [1.063, 3.441, 16.972], [4.276, 0.647, 16.968], [1.866, 1.119, 17.601], [5.926, 1.581, 18.262], [-0.56, 4.403, 18.252], [3.472, 3.002, 18.263], [1.854, 4.86, 18.95], [3.499, 1.137, 19.542], [-2.191, 5.304, 19.546], [1.026, 2.522, 19.547], [5.109, 3.0, 20.233]]}}], "notes_on_the_results": {"notes": ["at electron barriers under 0.37 eV the Fermi level is inside r²SCAN's own conduction band, whose electrons may hold the barrier up", "the search could add or remove atoms at the chemical potentials given, as if from a reservoir, and the interface energy includes what that gained; had the two crystals been their only source, with pure elements left over, the same cells would give 2.41 J/m², or less if those elements reacted in turn"]}, "run_times": ["structure search with the learned potential PET-MAD (109 atoms): 477 s on 16 vCPUs (AMD EPYC).", "r²SCAN relaxation in our DFT code (109 atoms): 93 s on 16 vCPUs (AMD EPYC).", "r²SCAN single point in our DFT code (109 atoms): 448 s on 16 vCPUs (AMD EPYC)."]}